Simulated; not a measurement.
{"formula": "Ti2Nb2VB6", "space_group": "Cmmm", "property": "Bader charges", "method": {"name": "r²SCAN, with Bader's analysis of the density", "program": "our DFT code", "known_error": "In our tests on over 100 crystals, our DFT code's and VASP's mean charges of an element differed by 0.01 e in the median, and by about 0.3 e at most, in perchlorates, where our DFT code's match a calculation with all the electrons."}, "notes": ["Sites are numbered by element in the order of the structure's list, and are given only where an element's atoms differ by 0.05 e or more.", "A Bader charge is not an oxidation state: in a salt it's usually smaller, and in an alloy it also counts how the atoms share the space.", "Our own script averages the atoms' charges, and gives any maximum of the density on a bond between two like atoms of a non-metal or metalloid to those atoms.", "Electrons between the atoms, as in an electride, count as an atom's unless the density has a maximum there."], "structure": {"cell": {"a": 3.066, "b": 22.421, "c": 3.229}, "sites": [["Ti", "4i", 0, 0.3889, 0], ["Nb", "4j", 0, 0.1921, 0.5], ["V", "2a", 0, 0, 0], ["B", "4i", 0, 0.2719, 0], ["B", "4j", 0, 0.0786, 0.5], ["B", "4j", 0, 0.4617, 0.5]], "relaxed_in": "r²SCAN", "starting_structure": "a calculated one from the Open Quantum Materials Database"}, "values": {"mean_charges_e": {"Ti": 1.36, "Nb": 0.93, "V": 1.3, "B": -0.98}, "charges_of_unlike_sites_e": {"B1": -1.09, "B2": -1.08, "B3": -0.77}, "mean_basin_volumes_Å3": {"Ti": 9.2, "Nb": 13.6, "V": 8.8, "B": 9.4}}, "ground_state": {"method": "r²SCAN", "program": "our DFT code", "energy_above_hull_meV_per_atom": 82, "magnetic_order": "none"}, "run_times": {"this_property": ["Our DFT code, r²SCAN single point with Bader charges (11 atoms, 960 k-points): 13 s on 16 vCPUs (Intel Xeon)."]}}